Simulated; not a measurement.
{"formula": "CeSiO4", "space_group": "I4_1/amd", "property": "point defect", "of": {"defect": "C on O's site"}, "method": {"name": "r²SCAN supercell at one k-point, searched from several starting structures in PBEsol, corrected for its size, and set against HSE06's band edges", "program": "VASP 6.6.1, with our DFT code for the band edges and the permittivity, and pydefect 0.10.1 for the correction", "known_error": "Twenty-four acceptors' levels were 0.26 eV from measured ones on average, and mostly too deep; formation energies were 0.5 eV off for Schottky and Frenkel pairs, nearly all in halides, and a like calculation of neutral oxygen vacancies was 0.8 eV off."}, "notes": ["Charges from +4 to −2 were calculated, in a supercell of 72 atoms whose images lie 9.9 Å apart. There, at one mean-value k-point, away from Γ, VASP relaxed 27 defect structures with PBEsol, and then, with r²SCAN, the best at each charge that the defect held. A relaxation stops, often at its first step in the second functional, once it is predicted to gain under 4 meV more in the first or 8 meV in the second, and that gain is counted. One that runs out of steps may have up to 50 meV left. The size correction (after Kumagai and Oba) uses a static permittivity of 16 to 22 by axis.", "The remaining notes are on the crystal's structure and ground state.", "The gap in r²SCAN is typically 20 to 30% too narrow, by our tests."], "caution": "Some of these results are doubtful; see the notes after them.", "values": {"stable_charges": null, "transition_levels": null, "formation_energy_with_fermi_level_at_valence_band_top_eV": null, "formation_energy_with_fermi_level_in_mid_gap_eV": null}, "structure": {"origin_choice": 2, "cell": {"a": 6.996, "c": 6.234}, "sites": [["Ce", "4a", 0, 0.75, 0.125], ["Si", "4b", 0, 0.25, 0.375], ["O", "16h", 0, 0.0712, 0.2066]], "relaxed_in": "r²SCAN", "starting_structure": "a measured one from the Crystallography Open Database"}, "ground_state": {"method": "r²SCAN", "program": "our DFT code", "energy_above_hull_meV_per_atom": 22, "magnetic_order": "none"}, "notes_on_the_results": {"notes": ["The band edges are HSE06's, by our DFT code, 3.2 eV apart. Aligned by the mean electrostatic potential, HSE06's valence-band top lies 0.69 eV below r²SCAN's, and its conduction-band bottom 0.70 eV above r²SCAN's, whose gap is 1.80 eV with the supercell's settings. Unless it is said below, a deep level stays put while those edges move, so its depth changes by that edge's shift.", "The defect's levels aren't settled, since at a charge of −1 a run didn't finish or didn't settle.", "The study goes on without counting those runs of the defect, so none of the numbers below is settled. That leaves no calculated state at a charge of −1, though one there may be stable. It may lie far lower, so any formation energy below may be far too high, and any charge beyond those that were calculated is a guess. As the Fermi level rises through the gap, the defect's charge goes from +4 to +2, then +1, then 0. (+4/+2) lies 2.08 eV above the valence-band top and 1.10 eV below the conduction-band bottom. It takes more than one electron at once (negative U), and there the charge +3 lies 0.22 eV higher. (+2/+1) lies 2.52 eV above the valence-band top and 0.66 eV below the conduction-band bottom. (+1/0) lies 2.72 eV above the valence-band top and 0.46 eV below the conduction-band bottom. But one of the defect's orbitals is on the border between those that move with their band edge and those that don't, which leaves its acceptor level and its deepest level unsettled.", "At a charge of 0, it has 1 O at 1.42 Å and 1 Ce at 2.42 Å, where O had 1 Si at 1.63 Å and 2 Ce at 2.30 to 2.42 Å (of which 1 Ce is now 2.52 Å away and 1 Si is now 1.88 Å away), and lies 0.8 Å off the site, and one O atom has moved 0.9 Å towards the defect's site. At a charge of +1, with one unpaired electron and 77% of the atoms' spin on one C and one Ce, it has 1 O at 1.38 Å and 1 Ce at 2.48 Å, where O had 1 Si at 1.63 Å and 2 Ce at 2.30 to 2.42 Å (of which 1 Ce is now 2.65 Å away and 1 Si is now 1.90 Å away), and lies 0.9 Å off the site, and one O atom has moved 0.9 Å towards the defect's site. At a charge of +2, it has 2 O at 1.48 Å and 1 Ce at 2.35 Å, where O had 1 Si at 1.63 Å and 2 Ce at 2.30 to 2.42 Å (of which 1 Ce is now 3.65 Å away and 1 Si is now 1.92 Å away), and lies 1.2 Å off the site. At a charge of +4, it has 2 O at 1.34 Å, where O had 1 Si at 1.63 Å and 2 Ce at 2.30 to 2.42 Å (of which 2 Ce are now 3.00 to 3.16 Å away and 1 Si is now 2.88 Å away), and lies 1.9 Å off the site.", "Formation energy, not settled: 2.66 eV with the Fermi level in mid-gap (−3.69 eV at the valence-band top and 5.70 eV at the conduction-band bottom), under the conditions of growth that favour the defect most, with chemical potentials, counted from the elements at 0 K, of 0.00 eV for C and −2.56 eV for O, in equilibrium with elemental C, solid CeO₂ from the Materials Project, solid SiO₂ from the Materials Project and solid Ce₂Si₂O₇. Where the energy is below zero, the defect would form until it had moved the Fermi level. These energies put the crystal 22 meV per atom above its competing phases of other formulas, which is within the functional's error, so it is taken as level with them, which narrows the chemical potentials' range or fixes them.", "At a charge of +2 the defect can capture a hole from the valence-band top, which frees 1.86 eV. Its luminescence isn't settled, since its levels aren't, so these numbers are only for information. The atoms then move, by 1.7 amu^½ Å in mass-weighted distance, and give 0.83 eV to phonons, so the emission peaks at 1.03 eV. Of that relaxation, 0.25 eV is the correction for the cell's size, mostly for the ions' polarisation beyond it. The motion and its forces are only those within the cell. By the forces that set off that motion, the phonons' mean energy is 80 meV, and so the Huang–Rhys factor is 10. That makes the band 0.61 eV wide at half its height in the cold, and 0.64 eV at 300 K. The two states' parabolas cross 0.32 eV up, which is the classical barrier to capture without light. Any error in HSE06's gap passes into these energies. This capture is at the level (+3/+2), 1.86 eV above the valence-band top and 1.32 eV below the conduction-band bottom. That isn't among the levels above, since the state at a charge of +3 misses being stable by 0.22 eV where it comes nearest. In that state, with one unpaired electron and 73% of the atoms' spin on one C and one Ce, it has 2 O at 1.41 Å, where O had 1 Si at 1.63 Å and 2 Ce at 2.30 to 2.42 Å (of which 2 Ce are now 2.52 to 3.81 Å away and 1 Si is now 1.98 Å away), and lies 1.3 Å off the site, and 2 O atoms have moved 0.7 Å towards the defect's site.", "At a charge of −1 at least one starting structure didn't settle, or rearranged the whole cell, and is left out. Much of the conduction-band bottom lies on Ce, whose 4f levels r²SCAN misplaces, so the defect's levels are less sure than usual. Not every starting structure settled in the search for a distortion that traps an electron at a charge of +2, so a lower state at a charge of +1 may have been missed. (+1/0) lies inside r²SCAN's own conduction band, and is in the gap only if it really stays put while that edge moves to HSE06's.", "These further numbers aren't settled. At a charge of +1 the search for a trapped electron found one that is bound by 0.61 eV, but its level reached the gap's other edge, where this method can't follow it. The distortion that traps the electron costs 0.47 eV, so that its light would peak at 2.10 eV.", "No charge more positive than +4 was calculated, though it may reach one, so a level may be missing, and the formation energy too high. Only the nearest neighbours are listed, so longer bonds may be left out."]}, "run_times": {"this_property": ["Our DFT code, r²SCAN single point (12 atoms, 4×4×4 k-mesh): 7 s on 4 vCPUs (Intel Xeon 6975P-C).", "Our DFT code, HSE06 single point with band energies (12 atoms, 4×4×4 k-mesh, bands at 3 k-points): 31 s on 16 vCPUs (Intel Xeon).", "Our DFT code, r²SCAN single point with band energies (12 atoms, 5×5×5 k-mesh, bands at 4 k-points): 8 s on 4 vCPUs (Intel Xeon).", "Our DFT code, r²SCAN DFPT Γ-point phonons, permittivity and Born charges with their ground state (12 atoms, 5×5×5 k-mesh, 6×6×6 k-mesh for the field's response in a reduced basis, 12×12×12 k-mesh for the sum of the electric susceptibility): 4.5 min on 16 vCPUs (Intel Xeon).", "pydefect, finite-size charge corrections, 31 runs: 2 to 3 s each on 4 vCPUs, summing to 72 s.", "Its runs, timed or not, include those on the perfect crystal, and any on an element, but not those behind its hull of competing phases."]}}